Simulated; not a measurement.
{"step": "Si3H8* → SiH3SiHSiH3* + H*", "covered_by": "dmap*, 3 in the cell, or 1.9 a nm²", "abbreviations": {"dmap": "1-dimethylamino-2-propoxide, C5H12NO"}, "face": "NiSi(111)", "about": "Part of a network of reactions for the thermal atomic layer deposition of NiSi on itself. The slab was cut from the crystal at rev-vdW-DF2's lattice (a = 5.156, b = 3.364, c = 5.600 Å), and is 8.2 Å thick, with its lowest 57% of atoms held and Ni and Si outermost. In rev-vdW-DF2 it had the lowest surface energy, by only 1 to 3%, of 39 endings of 9 low-index faces that aren't polar, each in its smallest cell, at chemical potentials midway between those of the film's equilibria with its two neighbouring solids. In rev-vdW-DF2's tests of this slab with Cl, CO and an adatom, a finer k-mesh than the energies' moved an energy of adsorption by up to 0.01 eV (0.8%), a wider cell (where the site was the same) by 0.009 eV (0.7%), and more held layers by 0.03 eV (2.3%), where the percentages are of those energies' mean size.", "method": "Plane-wave PAW DFT in our DFT code. rev-vdW-DF2 made the structures and vibrations, from starts that learned potentials proposed, and r²SCAN+rVV10, optB88-vdW and RPBE are single points on those structures. optB88-vdW is close kin to rev-vdW-DF2, so their agreement shows little. RPBE has no dispersion, so it binds large fragments too weakly, to the slab and to each other. A star marks what is adsorbed. Energies are electronic, with no zero-point energy unless they say so. PET-MAD ran with D3 dispersion. The slab is Ni56Si64, with its lowest 68 atoms held, in a cell of 1.54 nm² by 27.5 Å, with a dipole correction. Its k-mesh is 2×2 shifted for structures and 3×3 shifted for energies, which are extrapolated from a Gaussian smearing of 0.2 eV. Each energy had a search for lower electronic states. rev-vdW-DF2's also tested for a magnet, and the other methods have spin only where it found one. In a bond or a structure the slab's atoms are marked (s) and the layer's (l), and z is from the slab's highest atom under the layer alone. Atoms count as bonded within 1.22 times the sum of their covalent radii plus 0.1 Å, and hollows of different stacking aren't told apart. Wavenumbers are with the slab held still, so by the reduced mass the stretch of a bond to one of its atoms is too low, by up to about half where that atom is much the lighter. The layer is held still too, so the stretch of a heavy atom's bond to one of its light atoms can be several times too low. The layer's copies are spectators, and whatever the equation names is added to them. Every structure has that same count, which stay whole on the slab but are arranged anew, and its energy is taken against the layer alone, as its own search arranged it, which needn't be the lowest way. What is added can squeeze the spectators into the rest of a small cell, which can cost more than on a wide face at this coverage. Only a metal atom that is added, bare or in a complex, may bond to spectators, and not if one of its ligands is their like. Any other bond to one counts as another species, and so as another step. Whether such a layer would form, or last at a process's temperature, isn't tested here. Each reactant and product is at its lowest found, in a cell of its own with the whole layer. But Si3H8* was sought by landing the free molecule, so a lower form may lie behind a barrier. A path may pass through such a form, and the values still count from the given one.", "the_layer_alone_in_rev-vdW-DF2": {"copies_by_their_bonds": {"N to 1 Si; O to 1 Si": 3}}, "search": "The learned potential PET-MAD began 18 scans and 40 guesses with the bonds half made, tried tops in 112 further arrangements of the spectators, and refined the lowest. DFT tried 3 of its lowest paths, and a lower one may exist. Moves between sites, of the spectators too, are taken to be faster than the step.", "known_errors": ["Against 15 barriers of small molecules on Ru, Rh, Ir and NiAl, derived from measurements (three are those of functionals that match molecular beams, one of them RPBE), the mean absolute error was 0.41 eV (46% of the mean size) in rev-vdW-DF2, 0.50 (55%) in r²SCAN+rVV10, 0.35 (39%) in optB88-vdW and 0.16 (18%) in RPBE. On average rev-vdW-DF2 put the 7 from the gas 0.56 eV (77%) too low, the 5 splittings on the surface 0.29 eV (31%) too low and the 3 recombinations 0.28 eV (22%) too high. In rev-vdW-DF2, 29 differences between them of over 0.2 eV (0.87 on average) were 58% off, and 86% had the right sign. So rev-vdW-DF2 missed our pass mark (0.2 eV and 25%, with differences under 50% off and 85% right in sign). RPBE met it. Trends between faces are barely tested. No measured case had a halogen, a precursor or a large ligand, or was on Mo or a silicide.", "That check is of clean faces. Among spectators only two values were checked, water's binding among O on Ru and CO's barrier to burning among O on Rh (with 0.44 of a layer, against the measured 0.5), and the mean absolute error was 0.18 eV (20% of the mean size) in rev-vdW-DF2, 0.33 (37%) in r²SCAN+rVV10, 0.18 (21%) in optB88-vdW and 0.27 (30%) in RPBE. These are too few for a pass.", "A lower arrangement may exist. A fragment that is no step's reactant has seldom had such a start.", "Of 161 random states and tops on covered faces, a search twice as long from another seed found one lower by over 0.1 eV for 29 (18%), by 1.12 eV at most, and only a higher one for 25. It found one for 1 of the 2 that had none.", "In 14 random cases with no spin in the narrower cells, VASP's r²SCAN+rVV10 gave the saddles' heights over their two ends within 0.008 eV of this program's on average (1.0% of their mean size), and 0.04 eV at worst."], "outcome": "The top is a saddle that was converged on DFT's forces, with a negative curvature along its mode. DFT relaxations from its two sides gave the structures before and after it. Those could stop at 0.05 eV/Å, so either may be a shelf and no true minimum.", "top_above_the_reactants_eV": {"covered": {"rev-vdW-DF2": 0.2, "r²SCAN+rVV10": 0.11, "optB88-vdW": 0.33, "RPBE": 0.68, "range": "0.57 eV, 173% of their mean size (0.22 eV without RPBE)"}}, "top_above_the_free_molecule_eV": {"covered": {"rev-vdW-DF2": -0.43, "r²SCAN+rVV10": -0.31, "optB88-vdW": -0.63, "RPBE": 0.83, "range": "1.46 eV, 265% of their mean size (0.32 eV without RPBE)", "signs": "differ, but only by RPBE's"}}, "top_above_the_products_eV": {"covered": {"r²SCAN+rVV10": 1.58, "optB88-vdW": 1.08, "RPBE": 1.33}}, "reaction_energy_eV": {"covered": {"r²SCAN+rVV10": -1.48, "optB88-vdW": -0.75, "RPBE": -0.65, "signs": "agree"}, "clean": {"rev-vdW-DF2": -1.34, "r²SCAN+rVV10": -1.53, "optB88-vdW": -1.34, "RPBE": -1.32}}, "rates": {"about": "By transition-state theory, at kT/h over the highest in free energy of the top and the two sides, with no tunnelling, diffusion or count of equivalent paths. Where two fragments meet, a constant is per site, and is to be multiplied by both coverages. The adsorbate's atoms vibrate harmonically on a rigid slab, with imaginary modes and those under 50 cm⁻¹ raised to that, which understates the entropy of what is loosely bound. They leave out the layer's own vibrations and the entropy of its arrangements.", "°C": [200, 300, 400], "forward": {"rev-vdW-DF2_zero_point_change_to_the_top_eV": -0.08, "rev-vdW-DF2_prefactor_over_the_top_at_300_°C_per_s": "2.5e+11", "log10_rate_constant_per_s": {"rev-vdW-DF2": [10.1, 10.3, 10.5], "r²SCAN+rVV10": [11.1, 11.2, 11.2], "optB88-vdW": [8.7, 9.2, 9.5], "RPBE": [5.0, 6.1, 6.9], "range": [6.1, 5.1, 4.3], "range_without_RPBE": [2.4, 2.0, 1.7]}}, "backward": {"rev-vdW-DF2_zero_point_change_to_the_top_eV": -0.07, "rev-vdW-DF2_prefactor_over_the_top_at_300_°C_per_s": "1.3e+13", "log10_rate_constant_per_s": {"rev-vdW-DF2": [1.4, 3.5, 5.0], "r²SCAN+rVV10": [-3.0, -0.2, 1.9], "optB88-vdW": [2.3, 4.3, 5.6], "RPBE": [-0.4, 2.0, 3.7], "range": [5.3, 4.5, 3.7], "range_without_RPBE": [5.3, 4.5, 3.7]}}, "from_the_gas": {"about": "Of an ideal gas that is trapped at every collision, and then either leaves or takes this step, on 15 sites a nm². It assumes a free way to where the path begins, which may be a ready hole in the layer, so the real chance may be orders of magnitude lower.", "collisions_per_site_and_s_at_10_Pa": [8400.0, 7600.0, 7000.0], "log10_chance_per_collision_if_the_way_in_is_free": {"rev-vdW-DF2": [-0.4, -1.0, -1.5], "r²SCAN+rVV10": [-1.4, -2.0, -2.3], "optB88-vdW": [0.0, -0.1, -0.3], "RPBE": [-13.6, -12.0, -10.9], "range": [13.6, 11.9, 10.6], "range_without_RPBE": [1.4, 1.9, 2.0]}}}, "in_rev-vdW-DF2": {"apart": {"Si3H8*": "it lies clear of the slab", "H*": "H to 1 Si", "SiH3SiHSiH3*": "Si to 1 Ni and 1 Si; H to 1 Ni"}, "along_the_path": {"before": {"eV_against_the_top_on_the_structures_mesh": -0.09, "parting_Si5–H6_Å": 1.53, "bonded": "no bond to the slab"}, "top": {"eV_against_the_top_on_the_structures_mesh": 0.0, "parting_Si5–H6_Å": 1.63, "bonded": "H to 1 Si"}, "after": {"eV_against_the_top_on_the_structures_mesh": -0.91, "parting_Si5–H6_Å": 3.04, "bonded": "Si to 1 Ni and 1 Si; H to 1 Ni; Si to 2 Si; H to 1 Si"}}, "at_the_top": {"bonds_to_the_slab_Å": {"H6–Si(s)": [1.79]}, "own_bonds_Å": {"Si1–H2": 1.51, "Si1–H3": 1.49, "Si1–H4": 1.53, "Si1–Si5": 2.33, "Si5–H6": 1.63, "Si5–H7": 1.5, "Si5–Si8": 2.36, "Si8–H9": 1.5, "Si8–H10": 1.5, "Si8–H11": 1.5}, "bader_charge_e": -0.27, "bader_charges_e": {"Si1": 1.86, "Si5": 1.14, "Si8": 1.8}, "work_function_eV": {"the_layer_alone": 2.56, "with_it": 3.29}, "wavenumbers_cm-1": "55i 52 60 69 106 113 138 150 280 356 380 419 430 452 523 533 630 670 730 772 845 872 913 916 922 1254 1883 2045 2096 2103 2122 2133 2180", "to_the_nearest_spectators_Å": ["H3–H(l) 2.08", "H7–H(l) 2.45", "Si1–H(l) 2.77"], "structure_Å": "Si1 0.00 0.00 2.73; H2 0.49 0.67 4.00; H3 -1.49 0.02 2.74; H4 0.49 0.87 1.58; Si5 0.81 -2.17 2.45; H6 1.83 -2.67 1.28; H7 -0.27 -3.17 2.72; Si8 2.40 -2.59 4.15; H9 3.56 -1.64 4.09; H10 1.83 -2.50 5.53; H11 2.97 -3.97 3.99; Si(s) 2.61 -3.34 -0.18; H(l) -3.10 1.12 3.48; H(l) -2.19 -4.59 2.16; H(l) -0.67 2.67 2.42"}}, "notes": ["On the clean face's lowest proposed path DFT found no saddle, as it only falls towards the products, so there is no top to compare.", "Some of the clean face's values are from a cell of another width.", "In RPBE the reactant lies above the free molecule at this structure, so barriers and rates from that state mean little there."], "doubts": ["The barrier to getting through the layer from the gas has no estimate here, and may be what limits this step.", "Some of these results are doubtful; see the notes after them."], "notes_on_the_results": {"doubts": ["In rev-vdW-DF2 1 of 5 starts of Si3H8* didn't stay as they were. The lowest of those became SiH3SiH2SiH2* + H*, 0.51 eV below the given state, which may be short-lived.", "On PET-MAD 8 of 56 starts of Si3H8* broke up, so it may split where it reaches the slab, as most of those starts put it in a ready hole in the layer. Its state is only the lowest that stayed whole.", "In rev-vdW-DF2 3 of 5 starts of Si3H8* on the clean face didn't stay as they were. The lowest of those became SiH3SiH2SiH2* + H*, 0.87 eV below the given state, which may be short-lived."]}, "run_times": ["a search for a fragment's layers with the learned potential PET-MAD (272 atoms): 9,160 s on 16 vCPUs (AMD EPYC).", "anneals by molecular dynamics, and relaxations with a learned potential, and not DFT (177 atoms): 153 s on one shared H100.", "relaxations with a learned potential, and not DFT (177 atoms): 2 s on one shared H100.", "rev-vdW-DF2 relaxation of a slab in our DFT code, 4 runs (177 atoms): 172 to 348 s each on 16 vCPUs (AMD EPYC).", "rev-vdW-DF2 single point on a slab in our DFT code, with a search for lower electronic states, 4 runs (177 to 188 atoms): 72 to 1,631 s each on 16 vCPUs (AMD EPYC, Intel Xeon).", "a search for a fragment's poses with the learned potential PET-MAD (131 atoms): 1,126 s on 16 vCPUs (AMD EPYC).", "a search for a step's saddles with the learned potential PET-MAD, 2 runs (131 to 188 atoms): 2,014 to 3,313 s each on 16 vCPUs (AMD EPYC, Intel Xeon).", "a search for a fragment's poses among spectators with the learned potential PET-MAD (188 atoms): 2,098 s on 16 vCPUs (AMD EPYC).", "rev-vdW-DF2 search for a saddle and its ends in our DFT code, with the learned potential PET-MAD choosing the steps (188 atoms): 2,039 s on 16 vCPUs (Intel Xeon).", "r²SCAN+rVV10 single point on a slab in our DFT code, with a search for lower electronic states, 2 runs (177 to 188 atoms): 774 to 1,168 s each on 16 vCPUs (Intel Xeon).", "optB88-vdW single point on a slab in our DFT code, with a search for lower electronic states, 2 runs (177 to 188 atoms): 103 to 128 s each on 16 vCPUs (AMD EPYC, Intel Xeon).", "RPBE single point on a slab in our DFT code, with a search for lower electronic states, 2 runs (177 to 188 atoms): 108 s each on 16 vCPUs (Intel Xeon).", "rev-vdW-DF2 force constants of an adsorbate by finite differences in our DFT code, 2 runs (188 atoms): 889 to 1,717 s each on 16 vCPUs (AMD EPYC)."]}